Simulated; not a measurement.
{"formula": "CuGaAlO4", "space_group": "P4_122", "property": "Bader charges", "method": {"name": "r²SCAN+U (U = 3 eV on Cu), with Bader's analysis of the density", "program": "our DFT code", "known_error": "In our tests on over 100 crystals, our DFT code's and VASP's mean charges of an element differed by 0.01 e in the median, and by about 0.3 e at most, in perchlorates, where our DFT code's match a calculation with all the electrons."}, "notes": ["Sites are numbered by element in the order of the structure's list, and are given only where an element's atoms differ by 0.05 e or more.", "A Bader charge is not an oxidation state: in a salt it's usually smaller, and in an alloy it also counts how the atoms share the space.", "Our own script averages the atoms' charges, and gives any maximum of the density on a bond between two like atoms of a non-metal or metalloid to those atoms.", "The remaining notes are on the crystal's structure and ground state.", "In our tests on ten oxides and oxychlorides of divalent Cu, the gap in r²SCAN with a U missed measured ones by 0.4 eV on average, and was from 1.0 too narrow to 0.4 too wide.", "r²SCAN+U can choose the wrong magnetic order, or give one to a crystal that really has none."], "structure": {"cell": {"a": 5.688, "c": 8.438}, "sites": [["Cu", "4a", 0, 0.2431, 0], ["Ga", "4c", 0.2558, 0.2558, 0.375], ["Al", "4b", 0.5, 0.2457, 0], ["O", "8d", 0.0216, 0.2655, 0.7361], ["O", "8d", 0.2648, 0.4826, 0.9849]], "relaxed_in": "r²SCAN+U (U = 3 eV on Cu)", "starting_structure": "a calculated one from the Open Quantum Materials Database"}, "values": {"mean_charges_e": {"Cu": 1.24, "Ga": 1.94, "Al": 2.59, "O": -1.44}, "charges_of_unlike_sites_e": {"O1": -1.4, "O2": -1.48}, "mean_basin_volumes_Å3": {"Cu": 8.5, "Ga": 8.7, "Al": 3.2, "O": 12.0}}, "ground_state": {"method": "r²SCAN+U", "program": "our DFT code", "energy_above_hull_meV_per_atom": 10, "magnetic_order": "antiferromagnetic"}, "run_times": {"this_property": ["Our DFT code, r²SCAN+U single point with Bader charges (56 atoms, 96 k-points, spin-polarised): 2.4 min on 16 vCPUs (AMD EPYC)."]}}